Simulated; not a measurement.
{"property": "hyperfine couplings of a paramagnetic defect, as ESR and ENDOR would see them", "host": "germanium", "formula": "Ge", "defect": "Rh on a site of Ge", "symbol": "Rh_Ge", "charge": 0, "spin_S": "1/2", "method": "HSE06 in the plane-wave PAW program VASP 6.6.1 (a patched build), in a supercell at a fixed spin. The starting structure and the spin came from an earlier search over sites, shapes and spins, in r²SCAN and HSE06 in our DFT code.", "no_result": "Its calculation didn't finish. So it has no couplings here, which says nothing of the real defect's.", "run_times": ["an HSE06 relaxation and hyperfine couplings in VASP, with no result as it passed its time limit: 60,004 s on 32 vCPUs (AMD EPYC)."]}